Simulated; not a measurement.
{"formula": "La2Mn2Cu15", "space_group": "R-3m", "property": "plasma frequency and Fermi velocity", "method": {"name": "r²SCAN", "program": "The DFT code and BoltzTraP2 26.3.1", "known_error": "In our tests on 28 metals, its plasma frequencies missed the measured ones by 13% in the median and were mostly too high, most of all in the magnets Fe and FeSn, at 1.7 and 2.6 times the measured."}, "notes": ["BoltzTraP2 interpolated the bands from 1794 irreducible k-points. The sums over the Fermi surface are at 300 K, without spin–orbit coupling. The plasma frequency is Drude's, unscreened. All electrons are taken to have one mean free path λ, which isn't calculated. Correlations that make electrons heavier are left out.", "These are the figures of the magnetic order that is given, and can change much with that order.", "The remaining notes are on the crystal's structure and ground state.", "r²SCAN can give a metal moments that are too large, or that the real one lacks, and can choose the wrong order."], "values": {"plasma_frequency_eV": 2.7, "rms_fermi_velocity_1e5_m_per_s": 2.68, "resistivity_times_mean_free_path_1e-16_ohm_m2": 20.0, "lowest_plasma_frequency_eV": 2.6, "highest_plasma_frequency_eV": 2.75, "resistivity_times_mean_free_path_along_best_axis_1e-16_ohm_m2": 19.2, "resistivity_times_mean_free_path_along_worst_axis_1e-16_ohm_m2": 22.0}, "structure": {"cell": {"a": 8.609, "c": 12.716}, "sites": [["La", "6c", 0, 0, 0.3469], ["Mn", "6c", 0, 0, 0.0963], ["Cu", "9d", 0.5, 0, 0.5], ["Cu", "18f", 0.2905, 0, 0], ["Cu", "18h", 0.1646, 0.8354, 0.1776]], "relaxed_in": "r²SCAN", "starting_structure": "a calculated one from the Alexandria database"}, "ground_state": {"method": "r²SCAN", "program": "dft", "energy_above_hull_meV_per_atom": 22, "magnetic_order": "antiferromagnetic"}, "notes_on_the_results": {"notes": ["The plasma frequency is 2.75 eV in the ab plane and 2.60 along c, with a root mean square of 2.70. On their own k-mesh, these sums have 0.56 states per eV and atom at the Fermi level.", "The resistivity times λ is 19.2 × 10⁻¹⁶ Ω m² in the ab plane and 22.0 along c, with a harmonic mean of 20.0."]}, "run_times": {"this_property": ["r²SCAN single point with band energies, 23 runs (19 atoms, 400 k-points, spin-polarised): from 69 s (bands at 221 k-points) to 7.2 min (bands at 224 k-points) on 16 vCPUs, summing to 76 min.", "BoltzTraP2, band interpolation and Boltzmann transport, 5 runs (19 atoms): from 5 s (18 bands, 288 irreducible k-points) to 26 s (18 bands, 1,794 irreducible k-points) on 4 vCPUs (AMD EPYC), summing to 52 s.", "Together these used 20 vCPU-hours."]}}